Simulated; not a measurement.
{"property": "migration barrier of a dopant or an impurity", "host": "ZnSe", "host_structure": "zinc-blende", "guest": "C", "defect": "interstitial C", "charge": 2, "unpaired_electrons": 0, "choice_of_charge": "A rough first look in r²SCAN tried the charges +4, +2, 0 and −2. This one was taken as the lowest of those over part of the gap. It needn't be the stable one at a given Fermi level.", "definition": "The highest point of the lowest path that was found on which the guest can travel without end in at least one direction, counted from the defect's lowest form (a form is a relaxed local minimum), at a fixed charge and spin. As for diffusion in equilibrium, the path needn't pass through that form, though a guest that starts there has to get out of it first. The guest may take a host atom's site while that atom stays beside it (within 3.3 Å for the lowest form, unless the path has a lower one, and about 4.7 Å on the way, or 0.3 Å more in the larger cell). It leaves out the energy to form the defect, and any trapping at others.", "method": "Plane-wave PAW DFT in our DFT code, on the host's r²SCAN lattice, with the supercell fixed and all atoms free. Forms were relaxed from many starts and joined by climbing-image elastic bands, in r²SCAN at 420 eV, in 64 sites with 2×2×2 k-points. The search then went on from its low forms and hops in 128 sites with one mean-value k-point. In all it took 170 relaxations and 116 bands in r²SCAN. r²SCAN's barrier is from single points on the deciding structures, at 520 eV with 2×2×2 k-points. HSE06's adds to each of those the change from r²SCAN to HSE06 in the 64-site cell, where both relaxed the forms and the bands. HSE06 had no search of its own. The barrier has no spin polarisation. Single points at 420 eV, with the searches' k-points, then tested the lowest form and the highest saddle against r²SCAN's triplet and, if that lay under 2.5 eV above, against a start with opposite spins. Warnings about magnetism can come from those. A charged cell has a uniform background, and no correction, which would nearly cancel in a barrier. There is no zero-point, thermal, spin–orbit or added dispersion term.", "known_errors": "Against measured barriers of interstitials, r²SCAN missed 13 in covalent semiconductors, mostly silicon, by 0.11 eV on average (at worst 0.75 too low); 5 of H, Li and He in TiO₂, SnO₂ and In₂O₃ by 0.42 eV on average (at worst 1.15 too low); and 10 loosely measured ones, most in nitrides, by 0.43 eV on average (at worst 1.15 too low). HSE06 did about as well. None was of a halogen or in HfO₂, ZrO₂ or Al₂O₃, and a measured barrier can include trapping or be along a harder direction. The search can miss a lower form or path. A second one, with other random starts and twice the effort, moved 3 of 97 barriers by over 0.1 eV. VASP, on the same structures, came within 0.02 eV of 18 r²SCAN barriers of closed-shell defects in hosts with a gap, on average, and 0.11 at worst.", "migration_barrier_eV": {"r2SCAN": 0.63, "HSE06": 0.8}, "r2SCAN_barrier_is_for_travel": "in all three dimensions", "directions": {"about": "These are r²SCAN's as relaxed, and those by extent count from form A. Directions and planes are in the conventional cell, and stand for their equivalents, which together may span more dimensions than one path does. All but the lowest had a lighter search, and so are upper bounds.", "r2SCAN_barriers_by_extent_of_travel_eV": {"in all three dimensions": 0.64}}, "path": {"about": "Structures and energies here are r²SCAN's as relaxed, before the final single points, and energies count from form A. A letter stands for all of a form's copies by symmetry, and a hop may be taken either way. Up to five of the lowest forms are listed, with those on the path. Other atoms than those named may lie well off their sites.", "forms": {"A": {"r2SCAN_energy_eV": 0.0, "is": "C 1.0 Å from a site of Zn. Nearest to the guest are 2 Se at 1.87 Å and 1 Zn at 1.92 Å."}, "B": {"r2SCAN_energy_eV": -0.03, "is": "C 1.0 Å from a site of Zn. Nearest to the guest are 2 Se at 1.87 Å and 1 Zn at 1.92 Å."}, "C": {"r2SCAN_energy_eV": 0.07, "is": "C 0.7 Å from a site of Se, with a displaced Se atom 1.7 Å from it. Nearest to the guest are 1 Se at 1.67 Å and 1 Zn at 1.96 Å."}, "D": {"r2SCAN_energy_eV": 0.16, "is": "C 0.8 Å from a site of Se, with a displaced Se atom 1.7 Å from it. Nearest to the guest are 1 Se at 1.70 Å."}, "E": {"r2SCAN_energy_eV": 0.19, "is": "C between the sites. Nearest to the guest are 2 Se at 1.86 to 1.88 Å and 1 Zn at 2.00 Å."}}, "hops": [{"hop": 1, "between": ["A", "C"], "largest_moves": "C by 1.4 Å and Se by 1.1 Å", "r2SCAN_energies_along_it_eV": [0.0, 0.13, 0.64, 0.36, 0.16, 0.07], "is_the_highest": true}, {"hop": 2, "between": ["C", "D"], "largest_moves": "Se by 0.8 Å and C by 0.7 Å", "r2SCAN_energies_along_it_eV": [0.07, 0.12, 0.21, 0.19, 0.16]}], "a_sequence_of_hops_that_repeats": [1, 2, 2, 1], "at_the_highest_saddle": "Nearest to the guest are 1 Se at 1.72 Å and 1 Zn at 1.91 Å."}, "other_spins_with_energies_over_this_lowest_form": [{"unpaired_electrons": 2, "lowest_form_eV": {"r2SCAN_in_the_smaller_cell": 0.37}, "top_of_its_path_eV": {"r2SCAN_in_the_smaller_cell": 1.21}}], "r2SCAN_as_relaxed_by_sites_in_the_supercell_eV": {"64": 0.61, "128": 0.67, "64, for the larger cell's form and saddle": 0.61}, "structures": {"about": "The cells are the host's r²SCAN ones. The atoms are those within 4.5 Å of the guest, in Å from it, as r²SCAN relaxed them. The saddle needn't lie beside the lowest form.", "space_group": "F-43m (216)", "conventional_cell_ang": [[5.666, 0.0, 0.0], [0.0, 5.666, 0.0], [0.0, 0.0, 5.666]], "supercell_ang": [[0.0, 11.332, 11.332], [11.332, 0.0, 11.332], [11.332, 11.332, 0.0]], "lowest_form": ["C 0.00 0.00 0.00", "Se 0.77 -1.20 -1.21", "Se 0.76 1.21 1.20", "Zn -1.92 0.00 0.02", "Se -2.67 1.57 -1.54", "Se -2.68 -1.54 1.58", "Zn 2.10 -2.91 0.20", "Zn 2.10 0.20 -2.92", "Zn 2.09 -0.17 2.94", "Zn 2.10 2.94 -0.17", "Se 3.50 -1.44 1.47", "Se 3.50 1.48 -1.44", "Zn -0.97 2.85 -2.82", "Zn -1.05 -2.82 -2.82", "Zn -0.97 -2.82 2.85", "Zn -1.09 2.89 2.89", "Se 0.47 -4.20 1.44", "Se 0.47 1.44 -4.20", "Se 0.47 -1.40 4.23", "Se 0.47 4.24 -1.40"], "highest_saddle": ["C 0.00 0.00 0.00", "Se 1.09 -0.94 -0.94", "Zn -1.74 0.56 0.56", "Se 0.59 1.72 1.72", "Se -2.55 -1.01 2.08", "Se -2.55 2.08 -1.01", "Zn 2.29 0.85 -2.62", "Zn 2.29 -2.62 0.85", "Zn -1.14 -2.59 -2.59", "Zn 1.97 3.33 0.45", "Zn 1.97 0.45 3.33", "Se 3.49 1.98 -0.92", "Se 3.49 -0.92 1.98", "Zn -0.90 3.38 -2.32", "Zn -0.90 -2.33 3.38", "Se 0.50 1.95 -3.75", "Se 0.50 -3.75 1.95", "Se -2.31 -0.86 -3.73", "Se -2.31 -3.73 -0.86"]}, "warnings_in_any_run_including_those_set_aside": {"cutoff_below_recommended": "The cutoff of 420 eV is below the recommended 500 eV.", "lost_moment": "An atom or the cell lost its initial magnetic moment.", "neb_end_point": "The last end point is at least 0.199 eV higher than another geometry on the same side of the energy maximum, so the barrier from this end point is underestimated.", "changed_spin": "The magnetic moment of an atom or the cell changed by 0.3 Bohr magnetons between two SCF runs.", "neb_electronic_states": "The barrier may be based on energies from two different electronic states.", "barrier_in_doubt": "The path is highest at an end point, so it has no barrier, to the accuracy of force_tolerance."}, "run_times": ["a first look at one charge, with several r²SCAN relaxations side by side, in our DFT code (65 atoms): 1,444 s on 16 vCPUs (AMD EPYC).", "a stretch of the search, which is many r²SCAN relaxations and elastic bands, in our DFT code, 7 runs (65 to 129 atoms): 5,177 to 7,405 s each on 16 vCPUs (AMD EPYC).", "r²SCAN single point, in our DFT code, 6 runs (65 atoms): 57 to 135 s each on 16 vCPUs (AMD EPYC, Intel Xeon).", "a stretch of the search, which is many r²SCAN relaxations and elastic bands, in our DFT code, 5 runs (65 atoms): 3,533 to 7,058 s each on 32 vCPUs (AMD EPYC).", "r²SCAN single point, at the higher cutoff and on the finer mesh, in our DFT code, 6 runs (129 atoms): 169 to 237 s each on 16 vCPUs (AMD EPYC).", "relaxations in r²SCAN and then in HSE06, in our DFT code, 3 runs (65 atoms): 335 to 431 s each on 16 vCPUs (AMD EPYC).", "elastic bands in r²SCAN and then in HSE06, with their ends' relaxations, in our DFT code, 3 runs (65 atoms): 1,456 to 2,077 s each on 16 vCPUs (AMD EPYC).", "HSE06 single point, in our DFT code (65 atoms): 365 s on 16 vCPUs (AMD EPYC).", "r²SCAN single points that test a closed shell against spin-polarised states, in our DFT code (129 atoms): 508 s on 16 vCPUs (AMD EPYC).", "r²SCAN and HSE06 single points that test a closed shell against spin-polarised states, in our DFT code, 2 runs (65 atoms): 1,357 to 2,114 s each on 16 vCPUs (AMD EPYC)."]}